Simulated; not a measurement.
{"series": "A free film of polar orthorhombic (Pca2₁) ZrO2 with (011) faces, 8 layers of cations thick, at its crystal's own lattice, with 2 × (H2O taken up) on each face of the cell", "what_changes": "what cancels the polarisation's bound charge", "about": "These values are gathered from the members' own records, and the series may have further members that aren't given here. A pair of members is compared in the methods that have both. The methods disagree on it if two put it in opposite orders, each by more than any stated margin, and it's otherwise too close to tell if one is within that margin. Signs are counted likewise. A percentage is null where the mean size is within the margin. Agreement between methods doesn't show that they're right.", "quantities": [{"quantity": "the film's energy over the compound's usual crystal, against free H2O at 0 K, in meV per cation", "methods_and_checks": [{"for": ["nothing"], "about": "Single points, in VASP unless another code is named, on r²SCAN+rVV10 structures that the learned potential PET-MAD searched, at 0 K with static nuclei. One-shot HSE06 is HSE06's energy and levels on r²SCAN+rVV10's orbitals, without self-consistency. r²SCAN+rVV10's adsorption energies of water, with no vibrations, against 10 heats measured on oxides' powders: 39% off on average (our mark is 25%), and 10 are too large in size; the changes between them are 59% off (mark 50%), and 26 of 33 go the right way. This missed our marks. r²SCAN+rVV10's adsorption energies of water and ammonia, with no vibrations, against 6 from thermal desorption off single faces of TiO2 and MgO: 24% off on average (our mark is 25%), and 5 are too large in size; the changes between them are 40% off (mark 50%), and 6 of 6 go the right way. This met our marks. r²SCAN+rVV10's surface energies with water, against 7 measured on powders: 62% off on average (our mark is 25%), and 0 are too large in size; the changes between them are 92% off (mark 50%), and 13 of 17 go the right way. This missed our marks. A search with twice the effort, from another seed, found a lower form, by over 0.02 J/m², in 3 of 34 films with an ending or moved ions that keep their phase. The largest gain was 0.09 J/m², or 8% of their mean surface energy. The records give the forms so found, but a film with no such start may have missed as much."}, {"for": ["1 × (H⁺ taken off on the polarisation's positive face and H⁺ added on its negative one)"], "about": "Single points, in VASP unless another code is named, on r²SCAN+rVV10 structures that the learned potential PET-MAD searched, at 0 K with static nuclei. One-shot HSE06 is HSE06's energy and levels on r²SCAN+rVV10's orbitals, without self-consistency. It hasn't been checked against measurements. A search with twice the effort, from another seed, found a lower form, by over 0.02 J/m², in 3 of 34 films with an ending or moved ions that keep their phase. The largest gain was 0.09 J/m², or 8% of their mean surface energy. The records give the forms so found, but a film with no such start may have missed as much."}], "members": [{"member": "nothing", "note": "A film that we count as having left this phase is 0.09 J/m² lower in r²SCAN+rVV10. Its faces have over 11 μC/cm² of uncancelled charge. The bare film that its change counts from is only metastable, 0.37 J/m² over one that has left the phase, in r²SCAN+rVV10.", "r²SCAN+rVV10": 180.0, "r²SCAN": 154.3, "PBEsol": 135.9, "LDA": 105.1, "one-shot HSE06": 161.5}, {"member": "1 × (H⁺ taken off on the polarisation's positive face and H⁺ added on its negative one)", "note": "The bare film that its change counts from is only metastable, 0.37 J/m² over one that has left the phase, in r²SCAN+rVV10.", "r²SCAN+rVV10": 149.4, "r²SCAN": 125.9, "PBEsol": 113.8, "LDA": 84.4, "one-shot HSE06": 138.2}], "agreement": {"margin": 3.0, "all methods": {"on_each_member's_sign": {"agree": 2, "disagree": 0}, "on_each_pair's_order": {"agree": 1, "disagree": 0}}, "r²SCAN against r²SCAN+rVV10": {"on_each_member's_sign": {"agree": 2, "disagree": 0}, "on_each_pair's_order": {"agree": 1, "disagree": 0}, "mean_difference": -24.6, "mean_absolute_difference_as_percent_of_the_mean_size": 14.9, "mean_absolute_difference_in_changes_between_members_as_percent_of_their_mean_size": 7.2}, "PBEsol against r²SCAN+rVV10": {"on_each_member's_sign": {"agree": 2, "disagree": 0}, "on_each_pair's_order": {"agree": 1, "disagree": 0}, "mean_difference": -39.9, "mean_absolute_difference_as_percent_of_the_mean_size": 24.2, "mean_absolute_difference_in_changes_between_members_as_percent_of_their_mean_size": 27.8}, "LDA against r²SCAN+rVV10": {"on_each_member's_sign": {"agree": 2, "disagree": 0}, "on_each_pair's_order": {"agree": 1, "disagree": 0}, "mean_difference": -70.0, "mean_absolute_difference_as_percent_of_the_mean_size": 42.5, "mean_absolute_difference_in_changes_between_members_as_percent_of_their_mean_size": 32.4}, "one-shot HSE06 against r²SCAN+rVV10": {"on_each_member's_sign": {"agree": 2, "disagree": 0}, "on_each_pair's_order": {"agree": 1, "disagree": 0}, "mean_difference": -14.9, "mean_absolute_difference_as_percent_of_the_mean_size": 9.0, "mean_absolute_difference_in_changes_between_members_as_percent_of_their_mean_size": 23.9}}}, {"quantity": "the film's gap, in eV", "methods_and_checks": ["Single points, in VASP unless another code is named, on r²SCAN+rVV10 structures that the learned potential PET-MAD searched, at 0 K with static nuclei. One-shot HSE06 is HSE06's energy and levels on r²SCAN+rVV10's orbitals, without self-consistency. The crystals' ionisation energies in HSE06, one-shot or self-consistent, against 9 from photoemission on oxides and GaN: 7% off on average (our mark is 10%), and 3 are too large in size; the changes between them are 71% off (mark 50%), and 24 of 27 go the right way. This missed our marks. A search with twice the effort, from another seed, found a lower form, by over 0.02 J/m², in 3 of 34 films with an ending or moved ions that keep their phase. The largest gain was 0.09 J/m², or 8% of their mean surface energy. The records give the forms so found, but a film with no such start may have missed as much. With hydrogen on the faces, the levels depend on which of several nearly tied arrangements is lowest. In 33 of our first 94 watered films with several forms, those within 0.1 eV of each other differed by over 0.5 eV in the vacuum's step, and by up to 1.9 eV, or 30% of an ionisation energy. One-shot gaps are wider than self-consistent ones by 10% in TiO2, 32% in CeO2, and within 5% of them in our other compounds that had both."], "members": [{"member": "nothing", "note": "A film that we count as having left this phase is 0.09 J/m² lower in r²SCAN+rVV10. Its faces have over 11 μC/cm² of uncancelled charge. The bare film that its change counts from is only metastable, 0.37 J/m² over one that has left the phase, in r²SCAN+rVV10.", "r²SCAN+rVV10": 3.28, "one-shot HSE06": 4.43}, {"member": "1 × (H⁺ taken off on the polarisation's positive face and H⁺ added on its negative one)", "note": "The bare film that its change counts from is only metastable, 0.37 J/m² over one that has left the phase, in r²SCAN+rVV10.", "r²SCAN+rVV10": 4.28, "one-shot HSE06": 5.54}], "agreement": {"margin": 0.05, "one-shot HSE06 against r²SCAN+rVV10": {"on_each_member's_sign": {"agree": 2, "disagree": 0}, "on_each_pair's_order": {"agree": 1, "disagree": 0}, "mean_difference": 1.2, "mean_absolute_difference_as_percent_of_the_mean_size": 31.9, "mean_absolute_difference_in_changes_between_members_as_percent_of_their_mean_size": 11.0}}}, {"quantity": "the vacuum's level beside the polarisation's negative face, over that beside its positive one, in eV", "methods_and_checks": ["Single points, in VASP unless another code is named, on r²SCAN+rVV10 structures that the learned potential PET-MAD searched, at 0 K with static nuclei. One-shot HSE06 is HSE06's energy and levels on r²SCAN+rVV10's orbitals, without self-consistency. It hasn't been checked against measurements. A search with twice the effort, from another seed, found a lower form, by over 0.02 J/m², in 3 of 34 films with an ending or moved ions that keep their phase. The largest gain was 0.09 J/m², or 8% of their mean surface energy. The records give the forms so found, but a film with no such start may have missed as much. With hydrogen on the faces, the levels depend on which of several nearly tied arrangements is lowest. In 33 of our first 94 watered films with several forms, those within 0.1 eV of each other differed by over 0.5 eV in the vacuum's step, and by up to 1.9 eV, or 30% of an ionisation energy."], "members": [{"member": "nothing", "note": "A film that we count as having left this phase is 0.09 J/m² lower in r²SCAN+rVV10. Its faces have over 11 μC/cm² of uncancelled charge. The bare film that its change counts from is only metastable, 0.37 J/m² over one that has left the phase, in r²SCAN+rVV10.", "r²SCAN+rVV10": 2.05, "r²SCAN": 2.05, "PBEsol": 1.88, "LDA": 1.92}, {"member": "1 × (H⁺ taken off on the polarisation's positive face and H⁺ added on its negative one)", "note": "The bare film that its change counts from is only metastable, 0.37 J/m² over one that has left the phase, in r²SCAN+rVV10.", "r²SCAN+rVV10": -1.12, "r²SCAN": -1.13, "PBEsol": -1.02, "LDA": -1.0}], "agreement": {"margin": 0.05, "all methods": {"on_each_member's_sign": {"agree": 2, "disagree": 0}, "on_each_pair's_order": {"agree": 1, "disagree": 0}}, "r²SCAN against r²SCAN+rVV10": {"on_each_member's_sign": {"agree": 2, "disagree": 0}, "on_each_pair's_order": {"agree": 1, "disagree": 0}, "mean_difference": -0.005, "mean_absolute_difference_as_percent_of_the_mean_size": 0.3, "mean_absolute_difference_in_changes_between_members_as_percent_of_their_mean_size": 0.3}, "PBEsol against r²SCAN+rVV10": {"on_each_member's_sign": {"agree": 2, "disagree": 0}, "on_each_pair's_order": {"agree": 1, "disagree": 0}, "mean_difference": -0.035, "mean_absolute_difference_as_percent_of_the_mean_size": 8.5, "mean_absolute_difference_in_changes_between_members_as_percent_of_their_mean_size": 8.5}, "LDA against r²SCAN+rVV10": {"on_each_member's_sign": {"agree": 2, "disagree": 0}, "on_each_pair's_order": {"agree": 1, "disagree": 0}, "mean_difference": -0.005, "mean_absolute_difference_as_percent_of_the_mean_size": 7.9, "mean_absolute_difference_in_changes_between_members_as_percent_of_their_mean_size": 7.9}}}, {"quantity": "the polar shift in the film's middle, as a percentage of the crystal's", "methods_and_checks": ["Single points, in VASP unless another code is named, on r²SCAN+rVV10 structures that the learned potential PET-MAD searched, at 0 K with static nuclei. One-shot HSE06 is HSE06's energy and levels on r²SCAN+rVV10's orbitals, without self-consistency. It hasn't been checked against measurements. A search with twice the effort, from another seed, found a lower form, by over 0.02 J/m², in 3 of 34 films with an ending or moved ions that keep their phase. The largest gain was 0.09 J/m², or 8% of their mean surface energy. The records give the forms so found, but a film with no such start may have missed as much. With hydrogen on the faces, the levels depend on which of several nearly tied arrangements is lowest. In 33 of our first 94 watered films with several forms, those within 0.1 eV of each other differed by over 0.5 eV in the vacuum's step, and by up to 1.9 eV, or 30% of an ionisation energy."], "members": [{"member": "nothing", "note": "A film that we count as having left this phase is 0.09 J/m² lower in r²SCAN+rVV10. Its faces have over 11 μC/cm² of uncancelled charge. The bare film that its change counts from is only metastable, 0.37 J/m² over one that has left the phase, in r²SCAN+rVV10.", "r²SCAN+rVV10": 61.0}, {"member": "1 × (H⁺ taken off on the polarisation's positive face and H⁺ added on its negative one)", "note": "The bare film that its change counts from is only metastable, 0.37 J/m² over one that has left the phase, in r²SCAN+rVV10.", "r²SCAN+rVV10": 104.0}]}]}